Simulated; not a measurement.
{"formula": "SrLaCoRuO6", "space_group": "Pc", "property": "effective masses", "method": {"name": "r²SCAN+U without spin–orbit coupling or phonons, as the bare bands' conductivity masses, averaged over each edge's carriers at 300 K", "program": "The DFT code and BoltzTraP2 26.3.1"}, "notes": ["A carrier's mass is the harmonic mean over directions.", "The distance to the next band is the least at one k-point, among the states within 0.1 eV of the edge.", "The moments are held in their order, which a real crystal may have lost at 300 K. Another order, even of nearly the same energy, can halve or double a heavy mass.", "These masses can depend strongly on the U, and with the same U two codes differed by a quarter in one of our tests. Real carriers in such a crystal may hop as small polarons, which are left out.", "The remaining notes are on the crystal's structure and ground state.", "r²SCAN+U can choose the wrong magnetic order, or give one to a crystal that really has none."], "caution": "Some of these results are doubtful; see the notes after them.", "values": {"electron_mass_mₑ": 16, "electron_masses_by_direction_mₑ": {"at 10° from c": 9.9, "along b": 23, "at 10° from the normal to the bc plane": 25}, "electron_density_of_states_mass_mₑ": 11, "effective_density_of_conduction_states_at_300_K_per_cm3": 9.5e+20, "distance_to_the_next_conduction_band_of_its_spin_eV": 0.0, "hole_mass_mₑ": 5.1, "hole_masses_by_direction_mₑ": {"at 2° from a": 3.4, "along b": 3.6, "at 2° from the normal to the ab plane": 43}, "hole_density_of_states_mass_mₑ": 6.9, "effective_density_of_valence_states_at_300_K_per_cm3": 4.5e+20, "distance_to_the_next_valence_band_of_its_spin_eV": 0.0}, "structure": {"cell": {"a": 5.584, "b": 5.616, "c": 9.657, "beta": 125.42}, "sites": [["Sr", "2a", 0, 0.2181, 0], ["La", "2a", 0.4858, 0.2894, 0.4994], ["Co", "2a", 0.2447, 0.2471, 0.7489], ["Ru", "2a", 0.746, 0.2483, 0.2501], ["O", "2a", 0.0642, 0.0451, 0.2898], ["O", "2a", 0.4392, 0.464, 0.2153], ["O", "2a", 0.5031, 0.0309, 0.7107], ["O", "2a", 0.5632, 0.2652, 0.0071], ["O", "2a", 0.9073, 0.2392, 0.4927], ["O", "2a", 0.9931, 0.4787, 0.7859]], "relaxed_in": "r²SCAN+U (U = 2.3 eV on Co)", "starting_structure": "a calculated one from the Alexandria database"}, "ground_state": {"method": "r²SCAN+U", "program": "dft", "energy_above_hull_meV_per_atom": 0, "magnetic_order": "antiferromagnetic"}, "notes_on_the_results": {"notes": ["The gap of these bands, 1.29 eV, is well under HSE06's, 2.21, but HSE06 can overstate the gaps of such compounds, so either may be the nearer.", "The magnetic cell is twice as large as the crystal's primitive cell. That folds the bands, so the next band can be the same one, brought from another wavevector.", "The remaining notes are on the crystal's structure and ground state.", "The crystal has moments on Ru, which has no U, and in our tests on such compounds the gap in r²SCAN+U was typically a third of HSE06's.", "The ground state leaves out spin–orbit coupling, which is strong on Ru, and can change or remove the moments, and with them the order and any gap."], "on_the_method": {"known_error": "We have no test on magnets or on bands as narrow as its electrons' and holes', whose masses depend strongly on the functional and the U, and whose real carriers often hop as small polarons."}}, "run_times": {"this_property": ["r²SCAN+U single point with band energies, 8 runs (40 atoms, 80 k-points, spin-polarised): from 61 s (bands at 1 k-point) to 6.6 min (bands at 234 k-points) on 16 vCPUs (AMD EPYC), summing to 25 min.", "BoltzTraP2, band interpolation and Boltzmann transport (40 atoms, 30 bands, 278 irreducible k-points): 14 s on 4 vCPUs (AMD EPYC).", "Together these used 6.8 vCPU-hours."]}}